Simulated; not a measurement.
{"material": "amorphous Sc₀.₇Mg₀.₃O₁.₃₅ on SiGe₃", "family": "amorphous insulators on silicon, germanium and other cubic channels", "design": {"channel": "SiGe3", "host": "Sc", "guest": "Mg", "share": 0.3, "nitrogen": 0}, "what": "one periodic stack of amorphous Sc₀.₇Mg₀.₃O₁.₃₅ and SiGe₃(001), with two interfaces", "formula": "Mg17Sc40Ge64O93Si24", "method": "A stack is periodic, with two abrupt interfaces on SiGe₃(001), and has no native oxide, interlayer, hydrogen or fixed charge. The insulator has just enough extra anions to take the electrons of the faces' cut bonds. The channel is an unstrained, ordered cell of eight atoms, and not a random alloy. The insulator was melted and quenched between the faces by the learned potential PET-MAD, with every mass set to 25 u, under restraints that keep the channel whole, its back bonds free of anions, the anions apart and the film unpolarised. Then r²SCAN relaxed it for up to about eight steps at one k-point, with the channel's inner planes held, and lined up the two sides by the potentials at their atoms. The insulator's edges are medians over 6 cells of the glass alone, which PET-MAD quenched and r²SCAN relaxed. They are from PBE0 with 1/ε∞ of exact exchange, in one snapshot of PET-MAD's zero-point and 300 K vibrations. The channel's edges are HSE06's at r²SCAN's lattice, with the valence edge raised as spin–orbit coupling raises r²SCAN's. The code is our DFT code, but for the channel's lattice and spin–orbit shift and the glass's ε∞, which are VASP's.", "check_against_measurements": {"summary": "This method failed its check, against internal photoemission from one group on 12 channels and photoemission from seven groups on silicon. Between channels, a change in the insulator's conduction edge over the channel's valence edge was 0.68 eV off (root mean square), where 0.5 was allowed and predicting no change gives 0.70. A change of insulator was 0.69 eV off for electrons, against 0.64, and 0.87 for holes, against 0.92. Without silica, both were about twice as far off as predicting no change. Against internal photoemission, the conduction edges of insulators other than silica lay 0.5 eV too low on silicon, on average, and 0.5 eV too high on germanium. Barriers for holes were 0.7 eV too high on average, and Al₂O₃'s and HfO₂'s on silicon 0.9 to 2.3 eV too high. Nine of the alloy channels weren't compared, SiGe among them. The channel's gap, which the barrier for electrons subtracts, is unchecked, as are the density, the permittivity and the bonds.", "properties": {}}, "caveats": ["The potential feels no long-range field, and it sets where the ions near the interface end up, and so the interface's dipole. Melting eight pairs again in r²SCAN moved their mean barriers by up to 0.7 eV, and the standard errors leave that out.", "A stack has a gap if r²SCAN gives it over 0.3 eV at its one k-point. The others are averaged in, and the mean is unsound if they are the majority.", "By our own rule, a cell is partly crystallised if its cations' strongest Bragg peak is over half a perfect crystal's. Glassy ones have 0.15 to 0.4 of it, and some lie between.", "The hybrid's gaps of these glasses can miss those of real films by about 2 eV either way. Silica's is 9.9 eV against a measured 8.9 (Afanas'ev and Stesmans, 2000)."], "this_stack": {"electron_barrier_ev": 2.534, "hole_barrier_ev": 2.493, "r2scan_gap_at_one_k_point_ev": 0.462}, "mean_of_all_stacks": {"electron_barrier_ev": 2.431, "hole_barrier_ev": 2.596, "percent_with_a_gap": 90.0}, "partly_crystallised": false, "strongest_bragg_peak_of_the_cations": 0.176, "mean_atom_of_the_channel_faces": {"bonds_to_insulator_anions": 2.0, "bonds_to_insulator_cations": 0.125, "bonds_along_the_face": 0.0, "share_with_under_four_bonds": 0.062}, "largest_force_left_ev_angstrom": 0.074, "quench_ps": 14.1, "structure_from_learned_potential": {"lattice_angstrom": [[11.229, 0.0, 0.0], [0.0, 11.229, 0.0], [0.0, 0.0, 32.452]], "sites_fractional": [["Ge", 0.9725, 0.9762, 0.4359], ["Ge", 0.279, 0.2804, 0.4377], ["Ge", 0.9956, 0.4911, 0.4267], ["Ge", 0.2738, 0.7691, 0.4323], ["Ge", 0.4947, 0.9825, 0.4374], ["Ge", 0.775, 0.2831, 0.4311], ["Ge", 0.4977, 0.495, 0.4316], ["Ge", 0.7542, 0.7581, 0.4392], ["Ge", 0.3787, 0.126, 0.3942], ["Ge", 0.3789, 0.6278, 0.3878], ["Ge", 0.8772, 0.1273, 0.3904], ["Ge", 0.8715, 0.6338, 0.3889], ["Si", 0.1379, 0.375, 0.3886], ["Si", 0.1271, 0.8812, 0.3917], ["Si", 0.6346, 0.3867, 0.3872], ["Si", 0.6331, 0.8789, 0.3904], ["Si", 0.251, 0.0043, 0.349], ["Si", 0.2523, 0.5029, 0.3462], ["Si", 0.7507, 0.004, 0.3474], ["Si", 0.7539, 0.506, 0.3453], ["Ge", 0.0067, 0.2508, 0.3473], ["Ge", 0.0064, 0.7552, 0.3474], ["Ge", 0.5044, 0.252, 0.3487], ["Ge", 0.5068, 0.7561, 0.3469], ["Ge", 0.1264, 0.1236, 0.3028], ["Ge", 0.3736, 0.3764, 0.3028], ["Ge", 0.1264, 0.6236, 0.3028], ["Ge", 0.3736, 0.8764, 0.3028], ["Ge", 0.6264, 0.1236, 0.3028], ["Ge", 0.8736, 0.3764, 0.3028], ["Ge", 0.6264, 0.6236, 0.3028], ["Ge", 0.8736, 0.8764, 0.3028], ["Ge", 0.0014, 0.9986, 0.2585], ["Ge", 0.2486, 0.2514, 0.2585], ["Ge", 0.0014, 0.4986, 0.2585], ["Ge", 0.2486, 0.7514, 0.2585], ["Ge", 0.5014, 0.9986, 0.2585], ["Ge", 0.7486, 0.2514, 0.2585], ["Ge", 0.5014, 0.4986, 0.2585], ["Ge", 0.7486, 0.7514, 0.2585], ["Ge", 0.3736, 0.1236, 0.2153], ["Ge", 0.3736, 0.6236, 0.2153], ["Ge", 0.8736, 0.1236, 0.2153], ["Ge", 0.8736, 0.6236, 0.2153], ["Si", 0.1264, 0.3764, 0.2153], ["Si", 0.1264, 0.8764, 0.2153], ["Si", 0.6264, 0.3764, 0.2153], ["Si", 0.6264, 0.8764, 0.2153], ["Si", 0.2486, 0.9986, 0.173], ["Si", 0.2486, 0.4986, 0.173], ["Si", 0.7486, 0.9986, 0.173], ["Si", 0.7486, 0.4986, 0.173], ["Ge", 0.0014, 0.2514, 0.173], ["Ge", 0.0014, 0.7514, 0.173], ["Ge", 0.5014, 0.2514, 0.173], ["Ge", 0.5014, 0.7514, 0.173], ["Ge", 0.1264, 0.1236, 0.1298], ["Ge", 0.3736, 0.3764, 0.1298], ["Ge", 0.1264, 0.6236, 0.1298], ["Ge", 0.3736, 0.8764, 0.1298], ["Ge", 0.6264, 0.1236, 0.1298], ["Ge", 0.8736, 0.3764, 0.1298], ["Ge", 0.6264, 0.6236, 0.1298], ["Ge", 0.8736, 0.8764, 0.1298], ["Ge", 0.0088, 0.9937, 0.0841], ["Ge", 0.2553, 0.2471, 0.0824], ["Ge", 0.0023, 0.4985, 0.0865], ["Ge", 0.2533, 0.7514, 0.083], ["Ge", 0.5075, 0.9951, 0.084], ["Ge", 0.7476, 0.2537, 0.0862], ["Ge", 0.5034, 0.499, 0.0824], ["Ge", 0.7541, 0.7474, 0.0821], ["Ge", 0.3871, 0.1187, 0.0384], ["Ge", 0.3807, 0.6265, 0.0369], ["Ge", 0.8759, 0.1238, 0.0465], ["Ge", 0.8688, 0.6018, 0.0398], ["Si", 0.1318, 0.3839, 0.0425], ["Si", 0.1392, 0.8803, 0.0374], ["Si", 0.6378, 0.3813, 0.0399], ["Si", 0.6351, 0.8787, 0.0371], ["Si", 0.2877, 0.9821, 0.9933], ["Si", 0.2308, 0.5203, 0.9982], ["Si", 0.748, 0.024, 0.9989], ["Si", 0.7618, 0.4583, 0.9837], ["Ge", 0.9879, 0.2661, 0.0037], ["Ge", 0.0204, 0.7253, 0.0027], ["Ge", 0.5348, 0.2337, 0.9953], ["Ge", 0.4958, 0.7716, 0.9903], ["Sc", 0.974, 0.5496, 0.7664], ["Sc", 0.6545, 0.7443, 0.7687], ["Sc", 0.4633, 0.7358, 0.6963], ["O", 0.3797, 0.8777, 0.9794], ["Mg", 0.1214, 0.1668, 0.7576], ["O", 0.484, 0.2572, 0.9426], ["O", 0.082, 0.4246, 0.5523], ["O", 0.8611, 0.3489, 0.9768], ["Sc", 0.1791, 0.3232, 0.8443], ["O", 0.2771, 0.9149, 0.623], ["Sc", 0.141, 0.1399, 0.9136], ["O", 0.6676, 0.1392, 0.981], ["Sc", 0.6642, 0.9718, 0.6875], ["O", 0.0461, 0.8821, 0.6891], ["O", 0.1658, 0.6569, 0.5696], ["O", 0.783, 0.1027, 0.5578], ["Sc", 0.6145, 0.0004, 0.7757], ["Sc", 0.737, 0.5237, 0.8176], ["O", 0.2483, 0.2523, 0.7936], ["Sc", 0.9477, 0.9165, 0.9152], ["O", 0.262, 0.4585, 0.873], ["O", 0.0059, 0.5117, 0.8954], ["O", 0.3438, 0.3482, 0.6842], ["O", 0.2849, 0.222, 0.8859], ["O", 0.4398, 0.0473, 0.7945], ["Sc", 0.269, 0.3779, 0.7411], ["O", 0.2271, 0.2476, 0.4871], ["O", 0.7091, 0.1378, 0.8019], ["O", 0.7956, 0.0423, 0.6513], ["Mg", 0.9601, 0.9796, 0.6469], ["O", 0.0661, 0.6936, 0.741], ["Sc", 0.2411, 0.6448, 0.7574], ["O", 0.272, 0.4619, 0.9548], ["Sc", 0.9372, 0.4711, 0.5168], ["Mg", 0.7298, 0.2236, 0.6595], ["O", 0.3792, 0.8752, 0.4517], ["O", 0.6104, 0.5914, 0.5806], ["O", 0.9893, 0.9055, 0.8058], ["O", 0.0482, 0.3479, 0.6349], ["O", 0.3028, 0.8206, 0.7123], ["Sc", 0.6381, 0.5912, 0.9182], ["Sc", 0.3424, 0.9139, 0.7657], ["O", 0.1434, 0.49, 0.7677], ["Mg", 0.7083, 0.238, 0.5281], ["O", 0.0887, 0.9898, 0.8851], ["O", 0.3335, 0.4708, 0.532], ["O", 0.2403, 0.7088, 0.4795], ["Sc", 0.6936, 0.0925, 0.8613], ["O", 0.7295, 0.8314, 0.5918], ["O", 0.8679, 0.867, 0.4518], ["O", 0.3655, 0.5667, 0.72], ["Sc", 0.4178, 0.061, 0.6191], ["O", 0.8066, 0.3378, 0.6216], ["O", 0.8481, 0.342, 0.5418], ["Sc", 0.729, 0.448, 0.711], ["O", 0.1339, 0.6194, 0.9789], ["Sc", 0.8452, 0.824, 0.8319], ["O", 0.5469, 0.7385, 0.9389], ["O", 0.9723, 0.1674, 0.7868], ["Sc", 0.2867, 0.735, 0.6071], ["Sc", 0.8954, 0.6456, 0.9105], ["Mg", 0.0503, 0.7049, 0.6779], ["O", 0.4489, 0.3252, 0.7571], ["Sc", 0.2479, 0.3351, 0.5597], ["O", 0.8307, 0.0001, 0.9581], ["O", 0.5592, 0.8513, 0.6604], ["Mg", 0.3664, 0.3726, 0.9148], ["O", 0.528, 0.2355, 0.8585], ["Sc", 0.1682, 0.5684, 0.9105], ["Sc", 0.0913, 0.5329, 0.6109], ["O", 0.0131, 0.0312, 0.4843], ["O", 0.394, 0.3837, 0.4478], ["Sc", 0.2155, 0.2565, 0.6515], ["Sc", 0.4299, 0.2165, 0.8052], ["Mg", 0.4398, 0.1268, 0.9022], ["O", 0.8862, 0.392, 0.4519], ["O", 0.8459, 0.9896, 0.8701], ["O", 0.2467, 0.6936, 0.8771], ["O", 0.0139, 0.188, 0.9561], ["O", 0.0574, 0.5404, 0.4742], ["Sc", 0.0722, 0.8699, 0.7533], ["Sc", 0.826, 0.2585, 0.7748], ["Sc", 0.487, 0.2293, 0.6956], ["Sc", 0.7379, 0.4593, 0.5806], ["O", 0.9076, 0.4994, 0.7148], ["O", 0.8276, 0.2776, 0.7132], ["Mg", 0.9052, 0.37, 0.8707], ["Sc", 0.2163, 0.9727, 0.681], ["O", 0.5663, 0.0099, 0.8934], ["Sc", 0.4113, 0.9121, 0.5272], ["Mg", 0.8815, 0.7379, 0.588], ["O", 0.744, 0.4733, 0.8773], ["Mg", 0.1348, 0.8202, 0.8495], ["O", 0.7051, 0.2137, 0.4703], ["O", 0.1332, 0.2838, 0.7135], ["O", 0.0414, 0.2406, 0.8692], ["O", 0.1933, 0.6259, 0.6523], ["O", 0.7415, 0.7198, 0.887], ["Sc", 0.5057, 0.5091, 0.762], ["Sc", 0.9515, 0.2776, 0.5877], ["Mg", 0.9822, 0.068, 0.8363], ["O", 0.5497, 0.5582, 0.4767], ["Sc", 0.6888, 0.0054, 0.5955], ["O", 0.1899, 0.0104, 0.7456], ["Sc", 0.1542, 0.0214, 0.5884], ["O", 0.9678, 0.7696, 0.9531], ["Sc", 0.5621, 0.7538, 0.6007], ["O", 0.9924, 0.9253, 0.5874], ["O", 0.6815, 0.4202, 0.7696], ["Mg", 0.3375, 0.5138, 0.6583], ["O", 0.577, 0.6111, 0.8107], ["O", 0.6106, 0.3758, 0.5471], ["O", 0.7235, 0.8924, 0.7395], ["O", 0.4169, 0.7546, 0.5605], ["O", 0.962, 0.6462, 0.6306], ["O", 0.5001, 0.8308, 0.7564], ["O", 0.4967, 0.4919, 0.8924], ["O", 0.2588, 0.4154, 0.6127], ["O", 0.8596, 0.5821, 0.5535], ["Sc", 0.5098, 0.515, 0.535], ["Mg", 0.8327, 0.1838, 0.9441], ["Sc", 0.6223, 0.3429, 0.8968], ["O", 0.2927, 0.1781, 0.5954], ["O", 0.8259, 0.6691, 0.7946], ["O", 0.2549, 0.9887, 0.5355], ["O", 0.2235, 0.8053, 0.7946], ["O", 0.9751, 0.7726, 0.8745], ["O", 0.6118, 0.3484, 0.6821], ["Mg", 0.1555, 0.1042, 0.5061], ["O", 0.0582, 0.1527, 0.5568], ["O", 0.6706, 0.8774, 0.8238], ["Mg", 0.9305, 0.0277, 0.5404], ["O", 0.5151, 0.9683, 0.5766], ["O", 0.1075, 0.0864, 0.6467], ["Mg", 0.9782, 0.3488, 0.6906], ["O", 0.7906, 0.5833, 0.9581], ["O", 0.5261, 0.0064, 0.4887], ["Sc", 0.384, 0.5876, 0.8525], ["O", 0.6103, 0.6191, 0.7238], ["O", 0.7711, 0.2356, 0.8917], ["O", 0.4281, 0.6632, 0.6396], ["O", 0.5766, 0.1242, 0.6398], ["Mg", 0.6164, 0.8474, 0.8869], ["O", 0.3444, 0.1076, 0.6762], ["O", 0.2546, 0.0577, 0.9529], ["O", 0.5871, 0.0944, 0.7234], ["O", 0.6487, 0.4259, 0.953], ["O", 0.893, 0.4158, 0.809], ["Sc", 0.1984, 0.5811, 0.5167], ["O", 0.3537, 0.5444, 0.797]]}, "structure_after_r2scan": {"lattice_angstrom": [[11.229, 0.0, 0.0], [0.0, 11.229, 0.0], [0.0, 0.0, 32.452]], "sites_fractional": [["Ge", 0.9662, 0.9729, 0.4364], ["Ge", 0.2676, 0.2763, 0.4394], ["Ge", 0.9808, 0.4902, 0.4289], ["Ge", 0.2651, 0.7611, 0.4341], ["Ge", 0.4871, 0.9724, 0.4406], ["Ge", 0.7674, 0.2756, 0.4325], ["Ge", 0.4879, 0.489, 0.4333], ["Ge", 0.7453, 0.754, 0.4478], ["Ge", 0.3745, 0.122, 0.3946], ["Ge", 0.3742, 0.6251, 0.3884], ["Ge", 0.872, 0.1241, 0.3904], ["Ge", 0.8566, 0.636, 0.3899], ["Si", 0.1281, 0.3756, 0.3896], ["Si", 0.1213, 0.8753, 0.3926], ["Si", 0.6282, 0.3823, 0.3887], ["Si", 0.6302, 0.8697, 0.3915], ["Si", 0.2473, 0.9996, 0.3497], ["Si", 0.2487, 0.4995, 0.3471], ["Si", 0.7452, 0.9988, 0.3484], ["Si", 0.7493, 0.5018, 0.3462], ["Ge", 0.0028, 0.2484, 0.3476], ["Ge", 0.9998, 0.7495, 0.3483], ["Ge", 0.501, 0.2491, 0.3492], ["Ge", 0.5034, 0.7533, 0.3473], ["Ge", 0.1264, 0.1236, 0.3028], ["Ge", 0.3736, 0.3764, 0.3028], ["Ge", 0.1264, 0.6236, 0.3028], ["Ge", 0.3736, 0.8764, 0.3028], ["Ge", 0.6264, 0.1236, 0.3028], ["Ge", 0.8736, 0.3764, 0.3028], ["Ge", 0.6264, 0.6236, 0.3028], ["Ge", 0.8736, 0.8764, 0.3028], ["Ge", 0.0014, 0.9986, 0.2585], ["Ge", 0.2486, 0.2514, 0.2585], ["Ge", 0.0014, 0.4986, 0.2585], ["Ge", 0.2486, 0.7514, 0.2585], ["Ge", 0.5014, 0.9986, 0.2585], ["Ge", 0.7486, 0.2514, 0.2585], ["Ge", 0.5014, 0.4986, 0.2585], ["Ge", 0.7486, 0.7514, 0.2585], ["Ge", 0.3736, 0.1236, 0.2153], ["Ge", 0.3736, 0.6236, 0.2153], ["Ge", 0.8736, 0.1236, 0.2153], ["Ge", 0.8736, 0.6236, 0.2153], ["Si", 0.1264, 0.3764, 0.2153], ["Si", 0.1264, 0.8764, 0.2153], ["Si", 0.6264, 0.3764, 0.2153], ["Si", 0.6264, 0.8764, 0.2153], ["Si", 0.2486, 0.9986, 0.173], ["Si", 0.2486, 0.4986, 0.173], ["Si", 0.7486, 0.9986, 0.173], ["Si", 0.7486, 0.4986, 0.173], ["Ge", 0.0014, 0.2514, 0.173], ["Ge", 0.0014, 0.7514, 0.173], ["Ge", 0.5014, 0.2514, 0.173], ["Ge", 0.5014, 0.7514, 0.173], ["Ge", 0.1264, 0.1236, 0.1298], ["Ge", 0.3736, 0.3764, 0.1298], ["Ge", 0.1264, 0.6236, 0.1298], ["Ge", 0.3736, 0.8764, 0.1298], ["Ge", 0.6264, 0.1236, 0.1298], ["Ge", 0.8736, 0.3764, 0.1298], ["Ge", 0.6264, 0.6236, 0.1298], ["Ge", 0.8736, 0.8764, 0.1298], ["Ge", 0.0062, 0.995, 0.0845], ["Ge", 0.2515, 0.2482, 0.0835], ["Ge", 0.9984, 0.501, 0.0867], ["Ge", 0.2499, 0.7527, 0.0826], ["Ge", 0.5027, 0.997, 0.0842], ["Ge", 0.7454, 0.2543, 0.0872], ["Ge", 0.4993, 0.5006, 0.0833], ["Ge", 0.7523, 0.747, 0.0826], ["Ge", 0.3749, 0.1171, 0.0389], ["Ge", 0.3717, 0.6223, 0.0363], ["Ge", 0.8703, 0.123, 0.0467], ["Ge", 0.8626, 0.6008, 0.0393], ["Si", 0.1233, 0.3801, 0.0433], ["Si", 0.1308, 0.8799, 0.0362], ["Si", 0.6293, 0.3785, 0.0417], ["Si", 0.6276, 0.8757, 0.0382], ["Si", 0.2753, 0.984, 0.9921], ["Si", 0.2187, 0.5146, 0.9985], ["Si", 0.7361, 0.024, 0.0009], ["Si", 0.7486, 0.4563, 0.9867], ["Ge", 0.9797, 0.2647, 0.0032], ["Ge", 0.0104, 0.7245, 0.0025], ["Ge", 0.5222, 0.2336, 0.9983], ["Ge", 0.4826, 0.7722, 0.9926], ["Sc", 0.9262, 0.5465, 0.7684], ["Sc", 0.6073, 0.7356, 0.7739], ["Sc", 0.4214, 0.7257, 0.701], ["O", 0.371, 0.8806, 0.9803], ["Mg", 0.0783, 0.163, 0.7597], ["O", 0.4645, 0.2499, 0.9462], ["O", 0.0737, 0.4311, 0.5502], ["O", 0.8502, 0.3478, 0.9783], ["Sc", 0.1033, 0.3699, 0.8331], ["O", 0.2457, 0.908, 0.6269], ["Sc", 0.1217, 0.1472, 0.9064], ["O", 0.6536, 0.138, 0.9842], ["Sc", 0.624, 0.9628, 0.6911], ["O", 0.0099, 0.8704, 0.6906], ["O", 0.1415, 0.6526, 0.5715], ["O", 0.7669, 0.1008, 0.5643], ["Sc", 0.57, 0.9926, 0.7807], ["Sc", 0.6994, 0.5121, 0.8209], ["O", 0.1918, 0.257, 0.7973], ["Sc", 0.9235, 0.9154, 0.9144], ["O", 0.23, 0.4453, 0.8723], ["O", 0.9827, 0.5105, 0.8938], ["O", 0.3012, 0.337, 0.6895], ["O", 0.2802, 0.201, 0.8832], ["O", 0.392, 0.0442, 0.8006], ["Sc", 0.2254, 0.3722, 0.7449], ["O", 0.2134, 0.2404, 0.488], ["O", 0.68, 0.1196, 0.8055], ["O", 0.7623, 0.0284, 0.6553], ["Mg", 0.9255, 0.9662, 0.6483], ["O", 0.0289, 0.6802, 0.7426], ["Sc", 0.2, 0.6392, 0.7631], ["O", 0.2522, 0.4509, 0.9552], ["Sc", 0.9204, 0.4598, 0.5194], ["Mg", 0.6825, 0.2136, 0.6652], ["O", 0.3664, 0.8712, 0.453], ["O", 0.5866, 0.5785, 0.5849], ["O", 0.9301, 0.8995, 0.801], ["O", 0.0064, 0.3327, 0.6346], ["O", 0.2605, 0.8122, 0.7167], ["Sc", 0.6168, 0.5808, 0.921], ["Sc", 0.2983, 0.9104, 0.77], ["O", 0.0963, 0.483, 0.7801], ["Mg", 0.6917, 0.2308, 0.5298], ["O", 0.0588, 0.9915, 0.882], ["O", 0.3172, 0.4626, 0.5373], ["O", 0.2352, 0.6939, 0.4803], ["Sc", 0.658, 0.0923, 0.8657], ["O", 0.6962, 0.8231, 0.5965], ["O", 0.8604, 0.8662, 0.4518], ["O", 0.314, 0.5522, 0.7245], ["Sc", 0.3849, 0.0546, 0.6236], ["O", 0.7638, 0.3233, 0.6268], ["O", 0.8317, 0.332, 0.5475], ["Sc", 0.6836, 0.4382, 0.7147], ["O", 0.1217, 0.6146, 0.98], ["Sc", 0.8056, 0.8136, 0.8336], ["O", 0.5296, 0.7323, 0.9416], ["O", 0.9328, 0.1659, 0.79], ["Sc", 0.2568, 0.7275, 0.6106], ["Sc", 0.8746, 0.6445, 0.9112], ["Mg", 0.0157, 0.6939, 0.6794], ["O", 0.3992, 0.3124, 0.7655], ["Sc", 0.2231, 0.3304, 0.564], ["O", 0.8173, 0.0008, 0.9598], ["O", 0.5208, 0.8376, 0.6655], ["Mg", 0.3382, 0.357, 0.9129], ["O", 0.5101, 0.2271, 0.8615], ["Sc", 0.1466, 0.5554, 0.9119], ["Sc", 0.0589, 0.5261, 0.6106], ["O", 0.9978, 0.0285, 0.4854], ["O", 0.3807, 0.381, 0.4489], ["Sc", 0.173, 0.2492, 0.6547], ["Sc", 0.3665, 0.2076, 0.8195], ["Mg", 0.4069, 0.1048, 0.9126], ["O", 0.875, 0.3858, 0.4534], ["O", 0.8098, 0.9785, 0.8718], ["O", 0.227, 0.6846, 0.8806], ["O", 0.0051, 0.188, 0.9556], ["O", 0.0353, 0.5416, 0.4765], ["Sc", 0.0313, 0.8604, 0.7542], ["Sc", 0.7838, 0.2494, 0.7778], ["Sc", 0.4391, 0.2201, 0.7066], ["Sc", 0.7173, 0.4499, 0.5839], ["O", 0.8614, 0.49, 0.7173], ["O", 0.7833, 0.2683, 0.7164], ["Mg", 0.8698, 0.3648, 0.8746], ["Sc", 0.1796, 0.9645, 0.684], ["O", 0.5396, 0.0001, 0.8987], ["Sc", 0.3914, 0.9081, 0.5314], ["Mg", 0.8491, 0.7285, 0.5898], ["O", 0.7138, 0.4653, 0.8804], ["Mg", 0.1156, 0.8095, 0.8553], ["O", 0.7016, 0.2035, 0.4722], ["O", 0.0862, 0.2837, 0.7159], ["O", 0.0175, 0.2572, 0.8712], ["O", 0.1578, 0.6189, 0.6535], ["O", 0.7182, 0.712, 0.8889], ["Sc", 0.462, 0.4934, 0.7669], ["Sc", 0.9015, 0.2416, 0.594], ["Mg", 0.9374, 0.0501, 0.8336], ["O", 0.5372, 0.5498, 0.479], ["Sc", 0.6594, 0.9988, 0.5996], ["O", 0.1461, 0.0047, 0.7483], ["Sc", 0.1253, 0.0138, 0.5908], ["O", 0.9549, 0.7667, 0.9528], ["Sc", 0.5328, 0.7378, 0.6068], ["O", 0.9624, 0.9157, 0.5887], ["O", 0.6432, 0.4074, 0.774], ["Mg", 0.2973, 0.5041, 0.6627], ["O", 0.5345, 0.5945, 0.8172], ["O", 0.5935, 0.3659, 0.5485], ["O", 0.6733, 0.8802, 0.7439], ["O", 0.3934, 0.7529, 0.5663], ["O", 0.927, 0.6342, 0.6325], ["O", 0.4515, 0.8188, 0.763], ["O", 0.4695, 0.4801, 0.8965], ["O", 0.2198, 0.4071, 0.6176], ["O", 0.8393, 0.5708, 0.5558], ["Sc", 0.4921, 0.5041, 0.5371], ["Mg", 0.8204, 0.1835, 0.9463], ["Sc", 0.5935, 0.3335, 0.9015], ["O", 0.2594, 0.1718, 0.6], ["O", 0.7841, 0.6565, 0.7965], ["O", 0.2338, 0.9835, 0.5389], ["O", 0.1787, 0.8002, 0.7982], ["O", 0.9491, 0.7714, 0.8738], ["O", 0.5634, 0.3351, 0.6892], ["Mg", 0.1371, 0.101, 0.5091], ["O", 0.0318, 0.1436, 0.5588], ["O", 0.6276, 0.8585, 0.8271], ["Mg", 0.9082, 0.0184, 0.5408], ["O", 0.486, 0.9738, 0.5792], ["O", 0.0698, 0.0777, 0.6488], ["Mg", 0.9299, 0.3413, 0.6903], ["O", 0.7733, 0.5788, 0.9589], ["O", 0.5153, 0.997, 0.492], ["Sc", 0.3624, 0.5772, 0.8553], ["O", 0.5608, 0.6059, 0.7292], ["O", 0.747, 0.23, 0.8955], ["O", 0.3945, 0.6494, 0.6444], ["O", 0.5473, 0.1039, 0.6448], ["Mg", 0.5899, 0.8389, 0.8899], ["O", 0.3073, 0.0979, 0.681], ["O", 0.2478, 0.0559, 0.9499], ["O", 0.5439, 0.0819, 0.7284], ["O", 0.6311, 0.4217, 0.957], ["O", 0.8617, 0.4101, 0.8125], ["Sc", 0.1804, 0.572, 0.5198], ["O", 0.3136, 0.5401, 0.8006]]}, "definitions": "The barrier for holes is the channel's valence edge less the insulator's, and that for electrons is the insulator's conduction edge less the channel's. By our own rule, the glass's valence edge passes over one filled level for every 20 anions, which in oxides usually puts it 0.2 to 0.7 eV under the highest, and with nitrogen can put it further. Its conduction edge passes over up to as many empty levels that are spread over fewer than ten atoms.", "run_times": ["r²SCAN and HSE06 on the channel's crystal in our DFT code (8 atoms): 227 s on 16 vCPUs (AMD EPYC).", "melt, quench and vibrations of the glass with PET-MAD, 6 runs (113 atoms): 2,331 to 2,720 s each on 4 vCPUs (AMD EPYC).", "r²SCAN relaxation of the glass in our DFT code, 6 runs (113 atoms): 90 to 636 s each on 16 vCPUs (AMD EPYC).", "levels of the glass in our DFT code, once with HSE06 and twice with dielectric-dependent PBE0, 6 runs (113 atoms): 336 to 521 s each on 16 vCPUs (AMD EPYC).", "melt and quench of the insulator on the channel with PET-MAD, 10 runs (238 atoms): 655 to 1,676 s each on 16 vCPUs (AMD EPYC, Intel Xeon).", "r²SCAN relaxation of the stack in our DFT code, 10 runs (238 atoms): 207 to 907 s each on 16 vCPUs (AMD EPYC, Intel Xeon)."]}